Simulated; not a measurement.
{"formula": "Ir2Ge5", "space_group": "C2/c", "property": "electric field gradients and quadrupole couplings", "method": {"name": "r²SCAN", "program": "dft", "known_error": "These runs use's own PAW data, which differ from the ground state's."}, "notes": ["The gradients are for atoms at rest. Vzz is the tensor's principal value of largest size. A coupling is the size of eQVzz/h, for the isotope's tabulated quadrupole moment Q (Stone, IAEA, INDC(NDS)-0833, 2021). A site's number counts its element's sites in the structure's order.", "Spin–orbit coupling is left out, which can move the gradients at and beside Ir. In our tests it moved some heavy elements' by next to nothing, and Bi's in Bi₂Se₃ by over half."], "caution": "Some of these results are doubtful; see the notes after them.", "values": {"sites": {"Ir": {"Vzz_1e21_V_per_m2": 18.5, "asymmetry": 0.6, "Vzz_axis": "at 36° to its shortest bond (to Ge)", "isotope": "191Ir", "quadrupole_coupling_size_MHz": 365, "highest_NQR_line_MHz": 193}, "Ge1": {"Vzz_1e21_V_per_m2": 3.57, "asymmetry": 0.98, "isotope": "73Ge", "quadrupole_coupling_size_MHz": 16.9, "highest_NQR_line_MHz": 2.59}, "Ge2": {"Vzz_1e21_V_per_m2": -8.93, "asymmetry": 0.9, "isotope": "73Ge", "quadrupole_coupling_size_MHz": 42.3, "highest_NQR_line_MHz": 6.57}, "Ge3": {"Vzz_1e21_V_per_m2": -6.32, "asymmetry": 0.84, "isotope": "73Ge", "quadrupole_coupling_size_MHz": 30.0, "highest_NQR_line_MHz": 4.69}}}, "structure": {"cell": {"a": 12.724, "b": 6.279, "c": 6.107, "beta": 104.12}, "sites": [["Ir", "8f", 0.1105, 0.2376, 0.1028], ["Ge", "4e", 0, 0.9473, 0.25], ["Ge", "8f", 0.0907, 0.385, 0.4752], ["Ge", "8f", 0.1997, 0.1323, 0.7677]], "relaxed_in": "r²SCAN", "starting_structure": "a calculated one from the Alexandria database"}, "ground_state": {"method": "r²SCAN", "program": "dft", "energy_above_hull_meV_per_atom": 80, "magnetic_order": "none"}, "notes_on_the_results": {"notes": ["By Löwdin's projections in the DFT code, Ir's d orbitals hold 8.05 electrons, and dxy + dx²−y² − (dxz + dyz)/2 − dz² is +0.07, with z along the axis of Vzz. These counts move charge from anions to cations, so they compare only between sites with like neighbours, and to about 0.03 electron. A positive imbalance makes Vzz more positive, but uneven p orbitals, which aren't counted, often outweigh it.", "The gradient at Ir is less sure than the known error says.", "At Ge1, Ge2 and Ge3, a coarser mesh of k-points may change the gradient by up to a quarter, or by 0.04 × 10²¹ V/m² where it is small.", "Where the asymmetry is near 1, Vzz's sign and axis say little."]}, "run_times": {"this_property": ["r²SCAN single point with electric field gradients (14 atoms, 864 k-points): 94 s on 16 vCPUs (Intel Xeon).", "r²SCAN single point with electric field gradients on a coarser k-mesh as a check (14 atoms, 384 k-points): 78 s on 4 vCPUs (Intel Xeon).", "r²SCAN single point (14 atoms, 384 k-points): 23 s on 16 vCPUs (AMD EPYC).", "Together these used 36 vCPU-minutes."]}}